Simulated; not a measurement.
{"formula": "Y3NiAl", "space_group": "Pnma", "property": "Bader charges", "method": {"name": "r²SCAN, with Bader's analysis of the density", "program": "our DFT code", "known_error": "In our tests on over 100 crystals, our DFT code's and VASP's mean charges of an element differed by 0.01 e in the median, and by about 0.3 e at most, in perchlorates, where our DFT code's match a calculation with all the electrons."}, "notes": ["Sites are numbered by element in the order of the structure's list, and are given only where an element's atoms differ by 0.05 e or more.", "A Bader charge is not an oxidation state: in a salt it's usually smaller, and in an alloy it also counts how the atoms share the space.", "Our own script averages the atoms' charges, and gives any maximum of the density on a bond between two like atoms of a non-metal or metalloid to those atoms.", "Electrons between the atoms, as in an electride, count as an atom's unless the density has a maximum there."], "values": {"mean_charges_e": {"Y": 1.02, "Ni": -2.4, "Al": -0.65}, "charges_of_unlike_sites_e": {"Y1": 0.85, "Y2": 1.06, "Y3": 1.14}, "mean_basin_volumes_Å3": {"Y": 22.6, "Ni": 28.2, "Al": 26.7}}, "structure": {"cell": {"a": 11.458, "b": 3.785, "c": 11.314}, "sites": [["Y", "4c", 0.0362, 0.25, 0.119], ["Y", "4c", 0.3131, 0.25, 0.197], ["Y", "4c", 0.4193, 0.25, 0.884], ["Ni", "4c", 0.1457, 0.25, 0.8855], ["Al", "4c", 0.2724, 0.25, 0.4902]], "relaxed_in": "r²SCAN", "starting_structure": "a calculated one from the Alexandria database"}, "ground_state": {"method": "r²SCAN", "program": "our DFT code", "energy_above_hull_meV_per_atom": 69, "magnetic_order": "none"}, "run_times": {"this_property": ["Our DFT code, r²SCAN single point with Bader charges (20 atoms, 162 k-points): 49 s on 16 vCPUs (Intel Xeon)."]}}